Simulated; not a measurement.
{"material": "R-3m As(0001) on Pnnm Pd₂B(010)", "family": "joints between two conductors", "design": {"substrate": "Pd2B", "film": "As", "fit": 1}, "method": "One abrupt interface between two stoichiometric slabs in vacuum, at 0 K, with the film strained to the substrate. Indices are on the axes of each space group's standard setting. Each crystal was relaxed beforehand in r²SCAN+rVV10 in VASP. The learned potential PET-MAD ranked its faces and endings, and with D3 chose the arrangement, and but for magnetic metals and some other magnets set the film's thinning and inner displacements and each slab's far face, which DFT holds as they are. r²SCAN+rVV10 in our DFT code (PAW, 480 eV, dipole correction) relaxed up to 6 Å on each side of the interface, and the same atoms of each slab alone, for up to three pairs of endings. The values are those of the pair with the highest work of separation less the cost of its two cuts, which is the potential's less what the bare slabs gain in DFT.", "check_against_measurements": {"summary": "The works were compared with published values for 30 pairs. The 6 pairs of solid elements, whose values rest on estimated surface energies, were 0.27 J/m² off (root mean square), but the 24 of a metal on a carbide, nitride or boride, mostly measured as liquid drops and then raised by 28% (the median by which the solid metals' calculated surface energies exceed their liquids' measured surface tensions), were 1.3 J/m² too high on average, and their differences hardly beat predicting none (1.15 against 1.26 J/m²). The work functions of 41 faces, nearly all of elements, were 0.31 eV off, and 0.11 eV too low on average. Works between other compounds, and the distance, are unchecked. About a fifth of the library was added after this comparison: most of its magnets, ordered alloys and semimetals, every crystal of over 24 atoms, and those with Pr, Nd or a noble gas.", "properties": {"work of separation": {"bar": "missed, with an error in a change of 1.18 J/m², against a bar of 0.45 and 1.44 for predicting no change", "least_change_taken_as_resolved": "1.45 J/m²"}, "contact potential": {"bar": "missed, with an error in a change of 0.41 eV, against a bar of 0.30 and 0.82 for predicting no change", "least_change_taken_as_resolved": "0.45 eV"}}}, "warnings": ["Nothing tests how far the two crystals would react in time, or whether this interface could be grown. Other faces, endings or oxygen contents can give very different values."], "caution": "Some of these results are doubtful; see the notes after them.", "substrate": {"formula": "Pd2B", "space_group": "Pnnm", "lattice_lengths_A": [4.702, 5.133, 3.137], "face": "(010)", "cells_in_the_ending": 1, "outer_planes_before_relaxing": "Pd, B at 0.8 Å, Pd at 1.6 Å, Pd at 2.6 Å", "on_the_relaxed_bare_face": "each element's outermost atom lies at a depth of 0.0 Å for Pd and 0.6 Å for B", "bare_work_function_eV": 4.58}, "film": {"formula": "As", "space_group": "R-3m", "lattice_lengths_A": [3.765, 3.765, 10.711], "face": "(0001)", "cells_in_the_ending": 1, "outer_planes_before_relaxing": "As, As at 1.3 Å", "note": "The lattice lengths are the unstrained crystal's, and the bare levels the strained film's.", "bare_work_function_eV": 4.37}, "fit": "5 cells of As(0001) on 4 of Pd₂B(010), with [10-10] along [001], in 59.0 Å² and 100 atoms; the film is strained by −0.1% and −3.8% in the plane and +4.4% along its normal", "values": {"work_of_separation_J_per_m2": 1.25, "shortest_distance_across_A": 2.42, "contact_potential_eV": -0.21}, "standard_errors": {}, "definitions": {"work_of_separation_J_per_m2": "The energy to part the interface into two relaxed slabs, with the film still strained.", "shortest_distance_across_A": "The shortest distance between an atom of the substrate and one of the film.", "contact_potential_eV": "The film's work function less the substrate's, on the bare faces that join."}, "search": ["the learned potential PET-MAD, with D3's dispersion, relaxed 32 placings, and has a work of separation of 1.33 J/m² for this one", "Pd₂B ends, before relaxing and in one cell of its face, in Pd, B at 0.8 Å, Pd at 1.6 Å, Pd at 2.6 Å", "As ends, before relaxing and in one cell of its face, in As, As at 1.3 Å"], "other_endings": [], "bonding": "shortest distance across 2.42 Å (As–Pd, the film's atom first); contacts within 1.17 times their covalent radii and 0.7 Å of both atoms' shortest: As–Pd 8.5 per nm² at 2.42–2.93 Å", "structure": {"cell_A": [[-6.274, 0.0, 0.0], [-3.137, -9.403, 0.0], [0.0, 0.0, 40.32]], "symbols": "Pd B Pd Pd B Pd Pd B Pd Pd B Pd Pd B Pd Pd B Pd Pd B Pd Pd B Pd Pd B Pd Pd B Pd Pd B Pd Pd B Pd Pd B Pd Pd B Pd Pd B Pd Pd B Pd Pd B Pd Pd B Pd Pd B Pd Pd B Pd As As As As As As As As As As As As As As As As As As As As As As As As As As As As As As As As As As As As As As As As", "substrate_atoms": 60, "positions_from_the_learned_potential_A": [[-4.71, -1.14, 6.59], [-6.28, -4.68, 7.22], [-4.71, -3.51, 7.97], [-6.27, -1.17, 9.04], [-4.71, -2.36, 9.78], [-6.28, -3.51, 10.58], [-4.71, -1.16, 11.55], [-6.27, -4.7, 12.35], [-4.7, -3.54, 13.12], [-6.28, -1.19, 14.1], [-4.71, -2.33, 14.89], [-6.26, -3.52, 15.66], [-4.71, -1.21, 16.7], [-6.26, -4.72, 17.43], [-4.68, -3.62, 18.19], [-1.57, -1.14, 6.59], [-3.14, -4.68, 7.22], [-1.57, -3.51, 7.97], [-3.14, -1.17, 9.04], [-1.57, -2.36, 9.78], [-3.14, -3.51, 10.58], [-1.57, -1.16, 11.55], [-3.14, -4.7, 12.35], [-1.57, -3.54, 13.11], [-3.13, -1.19, 14.1], [-1.57, -2.37, 14.88], [-3.15, -3.53, 15.66], [-1.59, -1.18, 16.67], [-3.13, -4.73, 17.42], [-1.56, -3.55, 18.07], [-4.71, -5.85, 6.59], [-6.28, -9.39, 7.22], [-4.71, -8.21, 7.97], [-6.27, -5.87, 9.04], [-4.71, -7.06, 9.78], [-6.28, -8.21, 10.58], [-4.71, -5.86, 11.55], [-3.14, 0.0, 12.35], [-4.7, -8.23, 13.11], [-6.27, -5.89, 14.11], [-4.7, -7.06, 14.88], [-6.28, -8.22, 15.65], [-4.7, -5.89, 16.67], [-6.28, -9.4, 17.42], [-4.7, -8.27, 18.08], [-7.84, -5.85, 6.59], [-3.14, -9.39, 7.22], [-7.84, -8.21, 7.97], [-3.14, -5.87, 9.04], [-7.84, -7.06, 9.78], [-3.14, -8.21, 10.58], [-7.84, -5.86, 11.55], [0.0, 0.0, 12.35], [-7.84, -8.24, 13.13], [-3.13, -5.89, 14.11], [-7.84, -7.03, 14.9], [-3.13, -8.22, 15.65], [-7.83, -5.96, 16.77], [-0.02, -0.03, 17.4], [-7.87, -8.38, 18.27], [-3.75, -2.83, 33.73], [-4.78, -0.95, 32.4], [-8.86, -8.48, 29.5], [-3.61, -2.83, 28.19], [-4.67, -0.95, 25.77], [-8.84, -8.47, 24.45], [-3.51, -2.77, 21.82], [-4.51, -0.93, 20.23], [-6.89, -4.71, 33.73], [-1.64, -2.83, 32.4], [-2.58, -0.95, 29.5], [-6.75, -4.71, 28.19], [-1.53, -2.83, 25.77], [-2.55, -0.95, 24.45], [-6.68, -4.77, 21.69], [-1.45, -2.89, 20.42], [-6.89, -8.47, 33.73], [-7.92, -6.59, 32.4], [-2.58, -4.71, 29.5], [-6.75, -8.48, 28.19], [-7.81, -6.6, 25.77], [-2.57, -4.7, 24.44], [-6.72, -8.51, 21.74], [-7.67, -6.7, 20.27], [-3.75, -6.59, 33.73], [-4.78, -4.71, 32.4], [-5.72, -2.83, 29.5], [-3.61, -6.6, 28.19], [-4.67, -4.72, 25.77], [-5.7, -2.85, 24.44], [-3.46, -6.53, 21.65], [-4.55, -4.57, 20.47], [-0.61, -0.95, 33.73], [-4.78, -8.47, 32.4], [-5.72, -6.59, 29.5], [-0.47, -0.95, 28.19], [-4.67, -8.48, 25.77], [-5.7, -6.6, 24.45], [-6.58, -0.96, 21.6], [-4.58, -8.43, 20.48]], "relaxed_positions_A": [[-4.71, -1.14, 6.59], [-6.28, -4.68, 7.22], [-4.71, -3.51, 7.97], [-6.27, -1.17, 9.04], [-4.71, -2.36, 9.78], [-6.28, -3.51, 10.58], [-4.71, -1.16, 11.55], [-6.27, -4.7, 12.35], [-4.7, -3.56, 13.16], [-6.27, -1.21, 14.1], [-4.7, -2.35, 14.9], [-6.26, -3.51, 15.71], [-4.7, -1.19, 16.71], [-6.28, -4.73, 17.46], [-4.71, -3.62, 18.2], [-1.57, -1.14, 6.59], [-3.14, -4.68, 7.22], [-1.57, -3.51, 7.97], [-3.14, -1.17, 9.04], [-1.57, -2.36, 9.78], [-3.14, -3.51, 10.58], [-1.57, -1.16, 11.55], [-3.14, -4.7, 12.35], [-1.57, -3.56, 13.15], [-3.14, -1.2, 14.1], [-1.57, -2.37, 14.88], [-3.15, -3.5, 15.71], [-1.57, -1.15, 16.65], [-3.13, -4.73, 17.45], [-1.57, -3.52, 18.1], [-4.71, -5.85, 6.59], [-6.28, -9.39, 7.22], [-4.71, -8.21, 7.97], [-6.27, -5.87, 9.04], [-4.71, -7.06, 9.78], [-6.28, -8.21, 10.58], [-4.71, -5.86, 11.55], [-3.14, 0.0, 12.35], [-4.7, -8.26, 13.14], [-6.27, -5.91, 14.1], [-4.7, -7.07, 14.89], [-6.28, -8.2, 15.72], [-4.71, -5.87, 16.66], [-6.27, -9.43, 17.45], [-4.7, -8.26, 18.12], [-7.84, -5.85, 6.59], [-3.14, -9.39, 7.22], [-7.84, -8.21, 7.97], [-3.14, -5.87, 9.04], [-7.84, -7.06, 9.78], [-3.14, -8.21, 10.58], [-7.84, -5.86, 11.55], [0.0, 0.0, 12.35], [-7.84, -8.26, 13.16], [-3.13, -5.91, 14.1], [-7.84, -7.05, 14.9], [-3.13, -8.21, 15.7], [-7.84, -5.89, 16.72], [-0.0, -0.03, 17.45], [-7.86, -8.31, 18.23], [-3.76, -2.8, 33.52], [-4.79, -0.92, 32.19], [-8.87, -8.44, 29.3], [-3.62, -2.8, 27.99], [-4.68, -0.92, 25.56], [-8.84, -8.44, 24.25], [-3.52, -2.76, 21.87], [-4.52, -0.89, 20.37], [-6.9, -4.68, 33.52], [-1.66, -2.8, 32.19], [-2.59, -0.92, 29.3], [-6.76, -4.68, 27.99], [-1.54, -2.8, 25.56], [-2.57, -0.92, 24.26], [-6.69, -4.73, 21.74], [-1.43, -2.85, 20.46], [-6.9, -8.44, 33.52], [-7.93, -6.56, 32.19], [-2.59, -4.68, 29.3], [-6.76, -8.45, 27.99], [-7.82, -6.57, 25.56], [-2.57, -4.66, 24.24], [-6.71, -8.46, 21.83], [-7.68, -6.7, 20.34], [-3.76, -6.56, 33.52], [-4.79, -4.68, 32.19], [-5.73, -2.8, 29.3], [-3.62, -6.56, 27.99], [-4.68, -4.68, 25.56], [-5.71, -2.82, 24.25], [-3.47, -6.52, 21.73], [-4.55, -4.56, 20.52], [-0.63, -0.92, 33.52], [-4.79, -8.44, 32.19], [-5.73, -6.56, 29.3], [-0.49, -0.92, 27.99], [-4.68, -8.45, 25.56], [-5.7, -6.57, 24.26], [-6.62, -0.92, 21.7], [-4.58, -8.4, 20.53]], "largest_force_eV_per_A": 0.039}, "notes_on_the_results": {"warnings": ["As has few states at its Fermi level, which its faces, strain or doping can therefore move, and it's calculated without spin–orbit coupling."]}, "run_times": ["structure search with the learned potential PET-MAD and D3 (100 atoms): 100 s on 16 vCPUs (AMD EPYC).", "r²SCAN+rVV10 relaxation of a slab in our DFT code, 3 runs (40 to 100 atoms): 22 to 367 s each on 16 vCPUs (AMD EPYC, Intel Xeon).", "r²SCAN+rVV10 single point of a slab in our DFT code (100 atoms): 237 s on 60 vCPUs (Intel Xeon).", "r²SCAN+rVV10 single point of a slab in our DFT code, 2 runs (40 to 60 atoms): 153 to 185 s each on 16 vCPUs (AMD EPYC)."]}